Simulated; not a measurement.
{"material": "amorphous Ge₃₈As₁₅Se₂₄Te₂₃", "family": "selector and phase-change alloys", "design": {"base": "Ge", "second": "As", "second_percent": 15, "third": "Se", "third_percent": 24, "fourth": "Te", "fourth_percent": 23}, "nominal_atomic_percent": {"As": 15.0, "Ge": 38.0, "Se": 24.0, "Te": 23.0}, "method": "One cell of this glass, which learned potentials quenched from the melt and DFT then relaxed. One cell's values scatter about the glass's. The melts were cooled under a load, which was chosen to bring six trial glasses near their measured densities. So fast a quench leaves more disorder than a real glass has, and the composition may really crystallise or unmix. VASP then calculated the cells in r²SCAN+rVV10 at one k-point, without spin. A cell counts as relaxed if no force is over 0.15 eV/Å. A learned potential proposes how the ions follow a strain or a field, and directions in which it slides are pinned. That can leave one cell's modulus a fifth too high. The moduli are Voigt's averages, an upper bound. Neighbours are counted within 0.4 Å of the sum of their covalent radii but not across four-membered rings, and their means are over the atoms. The mean bond length averages each kind of bond's median. The formation energy is from the elements' crystals and molecules, whose runs had their own cutoff and k-meshes, with no correction. The electrons' responses are plain r²SCAN's. The spectrum is of independent electrons on a finer mesh, with the empty bands raised by HSE06's shift. Tauc's line is fitted where α is 100,000 to 400,000 per cm. The index is at 1550 nm, from that spectrum alone. The index leaves out the defects' absorption, below the Tauc gap or under 0.25 eV in r²SCAN. A nearly gapless cell's index can be a fifth from the others'.", "check_against_measurements": {"summary": "Against measurements on chalcogenide films and glasses, this method's mean error, and its root-mean-square error in a change, were: density 3% low and 4% (32 cases, and 1 with no value); Young's modulus 14% low and 20% (32 cases); index 7% high and 11% (18 cases); dielectric constant κ 4% high and 24% (8 cases, and 2 with no value); Tauc gap 22% low and 29% (27 cases). Over amorphous materials of all sorts, they were 1% high and 2% for 50 bond lengths, and 1% high and 13% for 53 coordination numbers. Between like materials the Tauc gap did no better than predicting no change. There were too few cases to judge dielectric constant κ. No formation energy or thermal conductivity was compared.", "properties": {"density": {"bar": "met", "least_change_taken_as_resolved": "10%"}, "Young's modulus": {"bar": "missed, with an error in a change of 20%, against a bar of 13% and 44% for predicting no change", "least_change_taken_as_resolved": "22%"}, "refractive index": {"bar": "missed, with an error in a change of 11%, against a bar of 3.5% and 22% for predicting no change", "least_change_taken_as_resolved": "13%"}, "mean bond length": {"bar": "missed, with an error in a change of 2.7% among films, against a bar of 2% and 22% for predicting no change", "least_change_taken_as_resolved": "4%"}, "mean coordination number": {"bar": "missed, with an error in a change of 13% (15% among films), against a bar of 10% and 69% for predicting no change", "least_change_taken_as_resolved": "17%"}}, "failed": {"Tauc gap, between like materials": "an error in a change of 29%, against a bar of 9% and 24% for predicting no change"}}, "atoms_in_the_cell": {"As": 14, "Ge": 37, "Se": 24, "Te": 23}, "density_g_per_cm3": 4.945, "youngs_modulus_gpa": 22.988, "mean_coordination": 2.918, "mean_bond_length_angstrom": 2.537, "formation_energy_ev_per_atom": -0.037, "static_dielectric_constant": 18.442, "refractive_index": 3.702, "tauc_gap_ev": 0.731, "bulk_modulus_gpa": 17.778, "shear_modulus_gpa": 8.948, "electronic_dielectric_constant": 11.569, "hse06_gap_between_levels_at_gamma_ev": 1.007, "failures": [], "structure_from_the_learned_potential": {"cubic_cell_side_angstrom": 14.126, "positions_angstrom": {"As": [[12.333, 7.534, 0.83], [13.06, 9.675, 13.997], [8.941, 2.175, 2.695], [11.45, 8.597, 5.159], [5.379, 11.351, 1.232], [8.464, 13.174, 4.315], [11.097, 10.859, 6.251], [6.969, 1.522, 7.25], [10.266, 1.409, 0.751], [4.452, 9.61, 4.539], [10.201, 0.793, 4.356], [6.365, 9.978, 3.043], [13.239, 3.677, 13.754], [7.747, 2.229, 9.448]], "Ge": [[4.289, 1.272, 0.95], [3.249, 7.426, 0.768], [6.146, 7.797, 1.786], [4.341, 13.139, 11.59], [0.382, 6.805, 4.935], [9.498, 3.907, 9.076], [9.241, 0.322, 9.818], [5.983, 3.73, 6.638], [5.919, 12.027, 9.656], [4.908, 13.452, 2.496], [2.953, 11.068, 0.979], [12.942, 3.818, 4.713], [11.306, 6.945, 12.81], [1.0, 6.872, 8.352], [0.491, 0.079, 1.253], [1.064, 10.093, 6.092], [2.637, 2.751, 7.431], [11.185, 13.241, 1.008], [5.335, 7.724, 6.124], [2.866, 0.744, 10.481], [10.88, 10.282, 12.987], [5.592, 2.991, 10.954], [11.16, 3.345, 10.777], [9.183, 6.535, 6.323], [10.252, 11.485, 4.035], [9.32, 1.553, 6.467], [12.178, 2.667, 1.616], [2.622, 4.546, 9.153], [12.968, 1.534, 8.661], [4.454, 8.927, 8.312], [1.301, 10.037, 9.941], [1.398, 13.655, 7.435], [14.099, 5.773, 0.641], [7.308, 3.848, 0.623], [5.033, 11.54, 5.877], [8.313, 9.851, 8.428], [13.575, 9.292, 11.536]], "Se": [[9.534, 11.783, 0.122], [2.793, 3.086, 11.16], [2.345, 7.027, 6.228], [4.723, 13.711, 4.891], [10.679, 3.426, 7.052], [2.84, 8.009, 9.901], [3.826, 0.785, 8.251], [5.147, 8.226, 13.749], [13.662, 8.912, 4.114], [12.182, 12.265, 2.9], [11.065, 4.249, 3.02], [10.231, 13.833, 7.744], [2.005, 5.955, 13.51], [13.633, 1.391, 3.005], [13.102, 13.417, 13.707], [7.718, 8.616, 6.311], [0.518, 1.845, 6.689], [12.909, 5.782, 6.29], [13.91, 9.165, 8.039], [4.28, 6.646, 2.78], [1.743, 9.089, 1.485], [6.199, 9.52, 9.947], [12.749, 7.091, 10.967], [11.033, 1.004, 11.248]], "Te": [[5.865, 0.642, 13.087], [13.535, 3.801, 10.017], [4.902, 3.627, 1.774], [3.858, 3.229, 5.221], [9.174, 8.364, 12.564], [9.9, 9.114, 3.087], [3.312, 11.322, 7.892], [13.43, 12.209, 6.056], [2.356, 11.702, 12.665], [1.922, 1.683, 13.998], [0.884, 5.009, 3.067], [10.626, 4.41, 13.159], [8.785, 6.321, 9.0], [7.557, 13.971, 1.954], [7.375, 5.02, 4.938], [5.258, 5.029, 8.851], [8.187, 12.476, 11.052], [1.758, 12.548, 2.777], [7.274, 12.057, 7.159], [0.496, 13.796, 10.015], [8.184, 6.192, 1.698], [11.807, 11.103, 10.726], [6.898, 4.904, 12.309]]}}, "structure_relaxed_by_dft": {"cubic_cell_side_angstrom": 14.222, "positions_angstrom": {"As": [[12.405, 7.637, 0.812], [13.182, 9.754, 14.051], [8.894, 2.016, 2.733], [11.576, 8.704, 5.377], [5.376, 11.349, 1.248], [8.436, 13.125, 4.289], [11.204, 11.016, 6.32], [7.035, 1.563, 7.291], [10.305, 1.4, 0.796], [4.542, 9.606, 4.579], [10.217, 0.634, 4.385], [6.448, 9.989, 3.045], [13.282, 3.725, 13.92], [7.842, 2.268, 9.474]], "Ge": [[4.34, 1.191, 0.913], [3.25, 7.444, 0.803], [6.195, 7.79, 1.783], [4.323, 13.09, 11.635], [0.367, 6.894, 4.996], [9.584, 3.958, 9.041], [9.347, 0.373, 9.862], [6.069, 3.798, 6.704], [5.934, 12.324, 9.594], [4.976, 13.501, 2.482], [2.933, 11.095, 0.993], [13.107, 3.881, 4.695], [11.388, 7.013, 12.89], [0.995, 6.956, 8.446], [0.454, 0.047, 1.335], [1.112, 10.228, 6.128], [2.651, 2.887, 7.559], [11.231, 13.33, 1.001], [5.439, 7.779, 6.235], [2.874, 0.69, 10.572], [10.983, 10.372, 13.053], [5.661, 2.871, 11.027], [11.22, 3.417, 10.804], [9.227, 6.691, 6.29], [10.277, 11.506, 4.074], [9.375, 1.503, 6.478], [12.215, 2.675, 1.683], [2.681, 4.592, 9.393], [13.037, 1.609, 8.693], [4.5, 9.087, 8.359], [1.324, 10.104, 9.974], [1.409, 13.878, 7.384], [14.168, 5.868, 0.681], [7.377, 3.751, 0.699], [5.128, 11.587, 5.885], [8.358, 10.056, 8.579], [13.679, 9.351, 11.583]], "Se": [[9.608, 11.881, 0.05], [2.864, 3.023, 11.329], [2.333, 7.082, 6.296], [4.805, 13.771, 4.849], [10.673, 3.452, 6.967], [2.882, 8.088, 9.93], [3.796, 0.867, 8.331], [5.141, 8.24, 13.853], [13.739, 9.015, 4.201], [12.184, 12.24, 2.851], [11.147, 4.254, 3.115], [10.332, 13.938, 7.796], [2.002, 5.963, 13.651], [13.704, 1.405, 3.071], [13.179, 13.527, 13.838], [7.735, 8.748, 6.474], [0.506, 2.032, 6.769], [12.965, 5.823, 6.291], [14.019, 9.269, 8.069], [4.309, 6.667, 2.802], [1.759, 9.112, 1.568], [6.203, 9.825, 10.018], [12.841, 7.13, 11.045], [11.141, 1.078, 11.303]], "Te": [[5.896, 0.454, 13.16], [13.612, 3.884, 10.033], [4.891, 3.557, 1.747], [3.894, 3.294, 5.34], [9.251, 8.448, 12.633], [9.902, 9.036, 3.352], [3.333, 11.468, 7.899], [13.558, 12.34, 6.074], [2.279, 11.719, 12.783], [1.955, 1.554, 14.121], [0.973, 5.167, 3.075], [10.742, 4.46, 13.243], [8.927, 6.397, 8.981], [7.6, 14.029, 1.814], [7.356, 5.16, 4.929], [5.342, 5.006, 8.974], [8.274, 12.586, 11.022], [1.736, 12.559, 2.814], [7.412, 12.231, 7.11], [0.485, 13.902, 9.958], [8.247, 6.172, 1.693], [11.898, 11.162, 10.767], [6.981, 4.736, 12.455]]}}, "run_times": ["melt and quench on a learned NEP in LAMMPS, and an anneal on PET-MAD-S 1.6, 6 runs (95 to 102 atoms): 951 to 1,227 s each on 4 vCPUs (AMD EPYC).", "r²SCAN+rVV10 relaxation in VASP, 6 runs (95 to 102 atoms): 490 to 1,128 s each on 16 vCPUs (AMD EPYC, Intel Xeon).", "r²SCAN response to a field in VASP, with no result: 123 s on 16 vCPUs (AMD EPYC).", "r²SCAN+rVV10 elastic constants in VASP, 6 runs (95 to 102 atoms): 534 to 1,302 s each on 16 vCPUs (AMD EPYC, Intel Xeon).", "HSE06 levels in VASP, 4 runs (95 to 102 atoms): 122 to 263 s each on 16 vCPUs (AMD EPYC, Intel Xeon).", "r²SCAN optical spectrum in VASP, 4 runs (95 to 102 atoms): 539 to 700 s each on 16 vCPUs (AMD EPYC).", "r²SCAN response to a field in VASP, 3 runs (98 to 102 atoms): 1,342 to 2,878 s each on 16 vCPUs (AMD EPYC, Intel Xeon).", "r²SCAN+rVV10 force constants in VASP, 3 runs (98 to 102 atoms): 547 to 725 s each on 16 vCPUs (AMD EPYC)."]}